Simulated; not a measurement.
{"formula": "Ti4NbRu5", "space_group": "P4/mmm", "property": "relaxed structure and formation energy", "method": {"name": "r²SCAN", "program": "dft", "known_error": "On alloys and other crystals with few anions or none in our tests, it missed measured formation enthalpies by 0.05 eV per atom and volumes by 1.5% on average. Its competing phases and elements may have used any of our builds. Put on one zero, their energies agreed within 0.13 meV per atom in nine of ten, but about one magnetic run in fifty ended in another state."}, "notes": ["A learned potential took the relaxation's first steps, and DFT finished it. No distortion of lower symmetry was looked for, except any that an order of spins or orbitals brings, so the crystal may be unstable against one.", "The hull is built from a list of measured and predicted phases of these elements, in the same method. Most of those were relaxed by a learned potential and then loosely by DFT, which in a few left the potential's cell as it was.", "In our tests the cohesive energies of 22 transition metals missed by 0.4 eV per atom on average, and a compound carries its elements' errors in proportion.", "The states at the Fermi level are averaged over about 0.1 eV.", "A label such as Ti1 counts that element's sites, in the structure's order.", "The formation energy is relative to ω-Ti (lower in r²SCAN than its usual form), bcc Nb and hcp Ru.", "Our list of phases has no other structure of this formula, so none was compared."], "values": {"formation_energy_eV_per_atom": -0.725, "energy_above_hull_meV_per_atom": 8, "cohesive_energy_eV_per_atom": 6.39, "band_gap_eV": 0.0, "states_at_fermi_level_per_eV_per_atom": 0.35, "unenhanced_sommerfeld_coefficient_mJ_per_K2_per_mol_of_atoms": 0.83, "density_g_per_cm3": 8.94, "volume_Å3_per_atom": 14.67, "magnetic_order": "none", "dimensions_of_bonding": 3, "is_polar": false, "nearest_neighbours_Å": {"Ti–Ru": 2.65, "Nb–Ru": 2.72}, "neighbours": {"Ti1": "8 Ru (4 at 2.65 and 4 at 2.66 Å), 5 Ti (1 at 3.05 and 4 at 3.08 Å) and 1 Nb at 3.16 Å", "Ti2": "8 Ru (4 at 2.66 and 4 at 2.67 Å) and 6 Ti (2 at 3.05 and 4 at 3.08 Å)", "Nb": "8 Ru at 2.72 Å, 4 Nb at 3.08 Å and 2 Ti at 3.16 Å", "Ru1": "8 Ti at 2.66 Å and 6 Ru (2 at 3.06 and 4 at 3.08 Å)", "Ru2": "4 Ti at 2.66 Å, 4 Nb at 2.72 Å and 5 Ru (1 at 3.04 and 4 at 3.08 Å)", "Ru3": "8 Ti (4 at 2.65 and 4 at 2.67 Å) and 6 Ru (1 at 3.04, 1 at 3.06 and 4 at 3.08 Å)"}, "lowest_mixture_of_other_formulas": [{"formula": "TiRu", "space_group": "Pm-3m", "share_of_atoms": 0.8, "formation_energy_eV_per_atom": -0.839, "structure_is_from": "the Materials Project"}, {"formula": "NbRu", "space_group": "Immm", "share_of_atoms": 0.2, "formation_energy_eV_per_atom": -0.309, "structure_is_by_analogy": true}], "energy_above_that_mixture_meV_per_atom": 8}, "structure": {"cell": {"a": 3.079, "c": 15.471}, "sites": [["Ti", "2g", 0, 0, 0.2045], ["Ti", "2g", 0, 0, 0.4015], ["Nb", "1a", 0, 0, 0], ["Ru", "1d", 0.5, 0.5, 0.5], ["Ru", "2h", 0.5, 0.5, 0.1058], ["Ru", "2h", 0.5, 0.5, 0.3021]], "relaxed_in": "r²SCAN", "before_relaxation": {"source": "a calculated one from the Alexandria database", "space_group": "P4/mmm", "cell": {"a": 3.084, "c": 15.658}, "sites": [["Ti", "2g", 0, 0, 0.2051], ["Ti", "2g", 0, 0, 0.4018], ["Nb", "1a", 0, 0, 0], ["Ru", "1d", 0.5, 0.5, 0.5], ["Ru", "2h", 0.5, 0.5, 0.1087], ["Ru", "2h", 0.5, 0.5, 0.3033]]}}, "notes_on_the_results": {"notes": ["No lower state came from starting with parallel or opposed spins."]}, "run_times": {"relaxation_and_ground_state": ["The learned potential PET-MAD, first guess at the structure, which DFT may not use (10 atoms): 11 s on 4 vCPUs (Intel Xeon).", "r²SCAN single point, 6 runs (10 atoms): from 10 s (256 k-points, light settings) to 19 s (256 k-points, spin-polarised, light settings) on 4 vCPUs (AMD EPYC), summing to 93 s.", "r²SCAN single point, 4 runs (20 atoms, 128 k-points, spin-polarised, light settings): 5 to 11 s each on 16 vCPUs (AMD EPYC), summing to 36 s.", "r²SCAN relaxation (10 atoms, 288 k-points, 5 steps): 9 s on 16 vCPUs (AMD EPYC).", "r²SCAN single point with band energies (10 atoms, 324 k-points, bands at 162 k-points): 9 s on 16 vCPUs (AMD EPYC).", "Together these used 21 vCPU-minutes."]}}